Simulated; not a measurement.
{"film": "amorphous In–Ga–Zn oxide (In:Ga:Zn = 3:1:1)", "defect": "a doubly ionised oxygen vacancy", "series": "Oxygen vacancies in whole cells of amorphous In–Ga–Zn oxides, from film to film", "method": "Plane-wave PAW DFT in our DFT code, at the one k-point (¼, ¼, ¼) and at the film's own fixed lattice. r²SCAN found the structures, with the middle of a smooth cutoff at 330 eV in the searches and then at 540 eV. HSE06, DD-PBE0 and HISS are single points at those structures, at 510 eV. DD-PBE0 has 1/ε∞ = 0.26 of exact exchange, by the film's calculated ε∞, and HISS is a double range-separated hybrid. An even number of electrons was relaxed without spin, and then tested for a lower magnetic state in r²SCAN, but not in the hybrids. \"HSE06, relaxed\" has each structure converged again in HSE06. The search alone was at the k-point (½, ½, ½). A site is named by the metals about its O in the perfect film. A vacancy's site is the O's place that is left over when all O are matched to those by the least movement. The vacancy was relaxed at every O, and again with each near O halfway into it. Further starts came from a learned potential, which relaxed nine hard shakes at every O, and annealed the 16 lowest sites for 16 ps at up to 900 K. The neutral vacancy was relaxed at every O and about the lowest ionised forms, with metals drawn together, but had no anneal of its own, which may raise the level. A neutral form counts only if it keeps its electrons, though one that gives them to the conduction band may lie lower. A minimum or a hop wasn't kept if its atoms that move over 0.5 Å (16 or more, for a neutral form) form a chain across the cell, and so join their own images. A glass can relax for good when it's disturbed. So at low or limiting minima the defect was undone and the film relaxed, and any gain of over 0.05 eV was added back there, and at each minimum that is nearer to that film than to the first. That test can miss a gain, so a low site may still owe some of its depth to one. It can also find a gain that a form hadn't taken, which puts that form too high. A vacancy's O was put back in its own place and in other holes, 24 of them for the lowest sites. A minimum's chain across the cell was counted from the first film. But once the search had ended, up to two refused minima of charge +2 were tested further, if they lay over 0.05 eV under the lowest and had no chain as counted from a film that had relaxed for good. Each was kept if it stayed that low after more tests for a gain, and also after allowing for its change against plain vacancies in a cell four times as large. A gain that those tests found was also added back at any kept minimum that is nearer to its film than to every earlier one. The table's energies are r²SCAN single points at 540 eV on the search's structures. An O's lowest minimum may also be one that the search for hops came upon, and the low sites were searched hardest. The cell's lowest were relaxed again at 540 eV. A linear fit of ours, of the hybrids' energies to interatomic distances, then picked any further minima of charge +2 that a hybrid might put under the lowest, and up to three of those were converged too. One was passed over if it lay in another relaxed film, or if its own or a neighbour's undoing showed a gain in r²SCAN, or by that fit one of over half its depth in a hybrid. No value is the fit's. A formation energy has the Fermi level at the same method's conduction edge, with the atoms at rest, counts O from ½O₂ and H from ½H₂, and has Kumagai and Oba's correction for a charge's images, as the mean over the cell's converged structures at that charge. The level is the Fermi level at which the lowest forms that were found at the two charges tie, wherever they lie in the cell. It's counted from that edge, so one in the gap is negative. Lengths, charges and harmonic wavenumbers are r²SCAN's. In, Ga and Zn count as bonded to O within 2.65, 2.35 and 2.5 Å, and to H within 2.45, 2.2 and 2.25. A bond to O is broken or made if it passes that by 0.15 Å on both sides.", "film's_making": "The film is modelled by 8 cubic, periodic and stoichiometric cells of 168 atoms, with no surface and no hydrogen of their own. A learned potential cooled each from a melt, at 10 K/ps from 1,900 to 700 K, at no pressure. r²SCAN relaxed the cells to zero pressure, though a cube keeps a shear stress of about 1 GPa, and aged them: it put a vacancy (neutral, and +2) or a proton at each O, or a hydride beside each metal atom, relaxed, undid that and relaxed again, and kept any form that was over 0.04 eV lower with no O–O or metal–metal bond. A wider search can still find lower ones. A sputtered or ALD film isn't made so, and its structure may differ.", "known_errors": "In six cells of different compositions, r²SCAN's search for the ionised vacancy went on with more starts at every O, about 65% more hops and a longer anneal at 1,000 K, which lowered the lowest site in two, by 0.05 and 0.15 eV (2 and 10% of the long-range barrier). None of those cells was of lowered density. A minimum that is nearer to several relaxed films than to the first takes the greatest of their gains, which may be too much. At the search's own sites every method takes r²SCAN's gain, which the lowest has in about a third of the cells. Some of a site's depth in a hybrid may be a gain of the film's that r²SCAN lacks. The remaining tests were of defects at single sites in such films. Forms in five compositions were relaxed again in cells eight times as large, in r²SCAN at the lower cutoff and with no new search. Some bare vacancies then gave their electrons to the band, and fell by 0.4 to 1.5 eV (30% of r²SCAN's gap or more), so the small cell can hold forms that a film wouldn't. They were all three neutral ones whose filled level lay within 0.3 eV of the conduction edge, three of 13 from there to 0.7, and seven of nine at +1 within 0.6, but none of 13 deeper forms. With electrons kept at the defect, 39 levels moved by 0.05 eV (root mean square; 4% of that gap), and 81 formation energies by 0.06, but 20 others, in which more than five atoms move over 0.5 Å, by 0.18 (15%). At the same structures, 16 r²SCAN levels differed in VASP by 0.04 eV, and 40 formation energies by 0.07 (root mean squares; 3 and 5% of the gap). From each method's conduction edge, 29 levels lay on average 0.57 eV higher in r²SCAN than in the RPA with G₀W₀'s edge, and 0.40 higher in HSE06 (19 and 14% of G₀W₀'s gap). DD-PBE0's and HISS's differed from the RPA's by 2 and 5% of it (root mean squares), though their gaps are 17% wider.", "lab_check": "We found no measured thermodynamic level or formation energy of this defect in an amorphous film, so those and their trends with composition are unchecked. In crystalline ZnO, each method makes the vacancy deep, with no stable +1 charge, as is observed. Its filled level's depth there was 32% (1.0 eV) less than its absorption peak's energy in HSE06, which misses our bar of 0.8 eV, and 9 to 11% less in DD-PBE0 and HISS. With no bar set, 53 neutral vacancies' filled levels in amorphous InGaZnO₄ were compared with the mean optical depths of states in two sorts of transistor, which were put down to vacancies only by comparison with DFT. On average HSE06's were 17 and 31% too shallow, DD-PBE0's 36 and 13% too deep, and HISS's within 15%. HSE06's gap of amorphous InGaZnO₄ is 21% under measured ones, and DD-PBE0's and HISS's are 8 to 9% over.", "cell": {"name": "cell 1", "atoms": "In42 Ga14 Zn14 O98", "side_Å": 13.01, "film's_density_g/cm³": 6.27, "defects_per_cm³": "5e+20"}, "table_in_r²SCAN": {"columns": "the O that was taken out and its metals; after a plain relaxation, the O whose place is vacant, the furthest move of an atom in Å and the energy; and the energy of the lowest minimum that was found with the first O's place vacant. Energies are in eV, over the table's lowest.", "rows": ["70 InGaZn 70 0.8 0.86 0.75", "71 In2Ga 71 0.9 2.70 2.70", "72 InGaZn 72 1.2 1.92 1.57", "73 In4 73 1.2 2.72 2.71", "74 In2GaZn 74 1.2 1.48 1.37", "75 In3Ga 75 0.9 2.74 2.74", "76 InZn3 76 1.1 0.83 0.68", "77 In3Ga 89 2.3 0.12 2.62", "78 In4 78 0.9 2.55 2.55", "79 In3 79 0.7 2.33 2.33", "80 In4 80 0.5 2.01 2.01", "81 In4 81 0.9 0.74 0.33", "82 In3 82 1.1 0.29 0.22", "83 In2Ga 83 1.4 1.76 1.76", "84 InGa2 84 1.2 0.15 0.15", "85 In2GaZn 85 0.9 1.32 1.32", "86 In2Ga 86 1.6 1.12 1.06", "87 In3Zn 87 0.8 0.90 0.90", "88 In3Zn 88 1.0 2.20 2.12", "89 In2GaZn 89 1.0 0.12 0.00", "90 In3Ga 90 1.1 2.03 2.03", "91 In2Zn 91 0.8 0.77 0.77", "92 InZn3 92 0.9 1.73 1.73", "93 In2Zn 93 1.5 1.46 1.21", "94 In2GaZn 94 1.3 2.34 2.34", "95 In2Zn 89 2.2 0.05 1.26", "96 In3Zn 96 1.2 2.04 2.04", "97 InGaZn2 97 1.0 1.40 1.40", "98 In2Zn 98 0.8 1.31 1.31", "99 In3 129 1.9 1.29 1.49", "100 In4 154 1.8 1.09 1.62", "101 In3Ga 101 0.6 3.13 3.13", "102 In3Ga 102 1.0 1.35 1.18", "103 In3 103 0.4 1.80 1.60", "104 In3Zn 104 1.3 1.85 1.85", "105 In3 105 1.2 1.87 1.87", "106 In2GaZn 106 0.6 1.38 0.84", "107 In3Zn 107 0.8 2.34 2.34", "108 In3Ga 108 0.6 1.06 0.70", "109 In3Zn 109 0.4 2.15 1.92", "110 In2GaZn 110 0.7 1.16 1.08", "111 In2Zn 111 0.8 1.69 1.40", "112 In2Ga 112 1.5 0.95 0.91", "113 In4 113 0.5 2.82 2.68", "114 In2GaZn 119 2.8 0.37 1.67", "115 In2Zn2 134 2.8 0.93 none", "116 InGa2 116 1.3 0.09 0.09", "117 In2Zn 117 0.7 1.74 1.74", "118 InGa2 118 0.6 3.65 3.65", "119 In3Zn 119 0.5 0.37 0.37", "120 InGaZn 120 0.7 1.60 1.60", "121 In4 121 0.7 1.15 0.61", "122 In2Ga 122 0.6 2.40 2.40", "123 In4 123 1.1 1.51 1.51", "124 In3 76 1.9 0.88 1.72", "125 In3Ga 125 0.7 1.25 1.25", "126 In2GaZn 126 1.0 2.02 2.02", "127 In2Ga2 127 0.8 1.80 1.80", "128 In2Zn2 128 1.1 1.15 0.61", "129 In2Ga2 129 1.1 1.48 0.74", "130 In3Ga 130 1.1 1.43 1.43", "131 In2Zn2 131 0.9 1.52 1.52", "132 Ga2Zn 132 0.9 3.07 3.07", "133 InGaZn2 133 1.5 0.38 0.38", "134 InGa2 134 1.0 0.93 0.93", "135 In3Zn 135 0.6 1.44 1.44", "136 In2Ga 136 0.4 3.04 3.04", "137 In3Ga 102 2.7 1.35 none", "138 In3Zn 135 1.7 1.48 2.45", "139 InGa2 139 0.7 2.03 2.03", "140 In2Ga2 134 1.9 0.93 2.03", "141 InZn3 141 1.1 0.95 0.88", "142 In2Zn 142 1.1 0.67 0.25", "143 InGaZn2 89 3.2 0.12 none", "144 In2GaZn 144 1.3 1.54 1.33", "145 InGaZn 89 2.4 0.12 1.02", "146 In2Ga 146 0.5 1.34 1.24", "147 InGaZn2 147 0.8 1.21 1.02", "148 In3Ga 148 1.2 0.96 0.85", "149 In2GaZn 149 0.9 0.94 0.94", "150 InGa2Zn 116 2.7 0.09 none", "151 In3Ga 153 2.5 1.59 none", "152 In3Zn 152 0.6 0.66 0.66", "153 In3Ga 153 1.0 1.59 1.21", "154 In3 154 0.8 1.11 1.09", "155 In3 155 0.8 1.44 1.26", "156 In2Ga 156 0.6 1.25 1.19", "157 In4 157 0.3 2.45 2.45", "158 In3 158 1.3 1.71 1.71", "159 In3 159 0.9 1.56 1.56", "160 In3Zn 160 1.2 1.42 1.42", "161 In2Ga 161 0.8 1.85 1.51", "162 In2Ga2 162 1.3 0.79 0.68", "163 In4 163 1.0 1.78 1.70", "164 In4 164 0.9 1.58 1.20", "165 InGa2Zn 165 0.6 2.12 2.12", "166 In4 166 0.5 2.38 2.01", "167 InGa2 167 1.1 1.28 1.28"], "after_a_plain_relaxation": {"mean_eV": 1.45, "standard_deviation_eV": 0.76, "mean_by_metals_eV": {"InGaZn2": "0.78 at 4 sites", "In2Zn": "1.10 at 7 sites", "InGaZn": "1.13 at 4 sites", "InZn3": "1.17 at 3 sites", "In2Zn2": "1.20 at 3 sites", "In2Ga2": "1.25 at 4 sites", "In2GaZn": "1.27 at 10 sites", "InGa2": "1.35 at 6 sites", "In3": "1.43 at 10 sites", "In3Zn": "1.53 at 11 sites", "In3Ga": "1.55 at 12 sites", "In2Ga": "1.82 at 9 sites", "In4": "1.90 at 12 sites"}}}, "cell's_gap_eV": {"r²SCAN": 1.2, "HSE06": 2.21, "DD-PBE0": 3.0, "HISS": 3.12, "HSE06, relaxed": 2.32}, "lowest_at_charge_+2": [{"site": "O 89 (In2GaZn)", "its_metals_in_the_perfect_film_(and_how_many_O_each_has)": "Zn at 1.97 Å (4 O), Ga at 2.05 Å (5 O), In at 2.16 Å (6 O), In at 2.27 Å (7 O)", "film's_change": {"furthest_move": "O by 1.07 Å", "move_over_0.5_Å": "4 O and 1 Zn", "bonds_broken": "1 In–O, 1 Ga–O and 1 Zn–O", "bonds_made": "2 In–O and 2 Zn–O"}, "atoms_within_3.5_Å_xyz": "Zn -1.07 -1.51 -0.92; O 1.09 -1.77 -0.77; O 1.18 0.50 1.88; O -0.03 2.27 -0.55; In 1.81 -1.22 1.03; O -1.04 -0.06 -2.20; Ga 0.14 1.32 -2.12; In -0.27 1.88 1.84; O -2.81 -0.63 -0.26; O -1.80 0.36 2.62; O 1.83 0.63 -2.58; Zn 1.70 -1.28 -2.54; O 0.35 -2.55 2.10; O 3.44 0.01 0.19; In -3.16 0.98 1.04", "formation_energy_eV": {"r²SCAN": 1.52, "HSE06": 1.63, "DD-PBE0": 2.33, "HISS": 2.55, "HSE06, relaxed": 1.69}}, {"site": "O 89 (In2GaZn)", "its_metals_in_the_perfect_film_(and_how_many_O_each_has)": "Zn at 1.97 Å (4 O), Ga at 2.05 Å (5 O), In at 2.16 Å (6 O), In at 2.27 Å (7 O)", "film's_change": {"furthest_move": "O by 1.06 Å", "move_over_0.5_Å": "2 O and 1 Zn", "bonds_broken": "1 Ga–O and 1 Zn–O", "bonds_made": "1 In–O and 2 Zn–O"}, "atoms_within_3.5_Å_xyz": "Zn -1.09 -1.51 -0.94; O 1.10 -1.76 -0.78; O 1.16 0.48 1.96; O -0.01 2.27 -0.56; In 1.79 -1.20 1.01; O -1.04 -0.05 -2.20; Ga 0.14 1.33 -2.14; In -0.28 1.88 1.81; O -2.82 -0.63 -0.27; O -1.81 0.35 2.60; O 1.83 0.64 -2.60; O 0.35 -2.55 2.09; Zn 1.70 -1.27 -2.57; O 3.41 0.14 0.17; In -3.18 0.97 1.03", "formation_energy_eV": {"r²SCAN": 1.56, "HSE06": 1.69, "DD-PBE0": 2.39, "HISS": 2.63, "HSE06, relaxed": 1.75}}], "lowest_at_charge_0,_from_216_starts": [{"site": "O 124 (In3)", "trapped_electrons": {"of_the_highest_filled_level": "In with 4 O has 18% (and gains 0.54 e), In with 4 O has 18% (and gains 0.56 e)", "closest_of_those_metals": "In–In at 2.80 Å, against 3.27 in the perfect film"}, "film's_change": {"furthest_move": "O by 0.56 Å", "move_over_0.5_Å": "1 O"}, "atoms_within_3.5_Å_xyz": "In 1.16 -0.10 -1.27; In -1.60 0.27 -1.07; O 1.18 1.34 1.67; In 1.58 -0.61 2.03; O 2.67 -0.95 0.19; O -0.11 -2.80 -0.83; O -2.82 -1.43 -0.33; O 2.64 1.54 -1.15; Zn -1.64 -2.82 0.28; O -1.45 -1.20 -2.68; O -1.54 2.19 1.94", "formation_energy_eV": {"r²SCAN": 2.82, "HSE06": 2.53, "DD-PBE0": 2.55, "HISS": 2.81, "HSE06, relaxed": 2.53}}, {"site": "O 134 (InGa2)", "trapped_electrons": {"of_the_highest_filled_level": "In with 3 O has 21% (and gains 0.72 e), Ga with 4 O has 15% (and gains 0.48 e)", "closest_of_those_metals": "In–Ga at 2.64 Å, against 3.37 in the perfect film"}, "film's_change": {"furthest_move": "O by 0.95 Å", "move_over_0.5_Å": "1 O and 1 In", "bonds_broken": "1 In–O", "bonds_made": "1 Ga–O"}, "atoms_within_3.5_Å_xyz": "In -0.40 -1.48 0.01; Ga 1.57 0.29 0.04; O 0.83 2.05 -0.80; Ga -0.65 1.51 -1.78; O -2.20 1.14 -0.89; Zn -2.29 0.84 1.03; O -2.35 -1.12 0.80; O -0.01 0.16 -2.83; O -0.90 1.87 1.94; O 1.99 1.40 1.53; O 2.47 -1.62 0.72; O 2.79 0.04 -1.38; O -1.54 -2.13 -1.71; In 0.52 3.18 1.04; In 0.51 1.08 3.27", "formation_energy_eV": {"r²SCAN": 2.85, "HSE06": 2.57, "DD-PBE0": 2.59, "HISS": 2.85, "HSE06, relaxed": 2.58}}], "level_(+2/0)_from_the_conduction_edge_eV": {"r²SCAN": 0.65, "HSE06": 0.45, "DD-PBE0": 0.11, "HISS": 0.13, "HSE06, relaxed": 0.42}, "methods_agree_on_its_sign": true, "notes": ["The defect was undone at 59 minima of charge +2, and gains of up to 0.33 eV were added back at 13 of all 454."], "run_times": ["rough r²SCAN relaxations of a search, in our DFT code, 92 runs (167 to 168 atoms): 53 to 592 s each on 8 vCPUs (AMD EPYC, Intel Xeon).", "relaxations with a learned potential, and not DFT, 2 runs (167 atoms): 100 to 101 s each on one shared H100.", "anneals by molecular dynamics, and relaxations with a learned potential, and not DFT, 2 runs (167 atoms): 317 to 330 s each on one shared H100.", "r²SCAN single points at the search's sites, with the search for lower states, in our DFT code, 6 runs (167 atoms): 65 to 100 s each on one H200.", "rough r²SCAN relaxations of a search, in our DFT code, 27 runs (167 atoms): 26 to 57 s each on one H200.", "r²SCAN relaxation and single point, in our DFT code, 10 runs (167 to 168 atoms): 12 to 19 s each on one H200.", "single points in HSE06, DD-PBE0, HISS, with the search for lower states, in our DFT code, 21 runs (167 to 168 atoms): 37 to 73 s each on one H200.", "HSE06 relaxation and single point, in our DFT code, 10 runs (167 to 168 atoms): 20 to 28 s each on one H200.", "single points in r²SCAN, HSE06, DD-PBE0, HISS, with the search for lower states, in our DFT code (168 atoms): 128 s on one H200.", "single points in HSE06, with the search for lower states, in our DFT code (168 atoms): 41 s on one H200.", "the whole cell's rough r²SCAN force constants, by finite differences, in our DFT code, 19 runs (167 atoms): 116 to 166 s each on one H200.", "r²SCAN saddle search and single point, in our DFT code, 11 runs (167 atoms): 13 to 20 s each on one H200.", "HSE06 saddle search and single point, in our DFT code, 11 runs (167 atoms): 27 to 62 s each on one H200.", "single points in HSE06, DD-PBE0, HISS, with the search for lower states, in our DFT code, 5 runs (167 atoms): 39 to 62 s each on one H100.", "r²SCAN saddle search and single point, in our DFT code (167 atoms): 13 s on one H100.", "the molecule O₂ in each method, in our DFT code (2 atoms): 46 s on one H200.", "r²SCAN saddle search and single point, in our DFT code, 3 runs (167 atoms): 342 to 353 s each on 8 vCPUs (Intel Xeon).", "HSE06 saddle search and single point, in our DFT code, 3 runs (167 atoms): 34 to 41 s each on one H100.", "the whole cell's rough r²SCAN force constants, by finite differences, in our DFT code, 3 runs (167 atoms): 155 to 158 s each on one H100.", "r²SCAN relaxation and single point, in our DFT code (167 atoms): 280 s on 8 vCPUs (Intel Xeon).", "HSE06 relaxation and single point, in our DFT code (167 atoms): 31 s on one H100."]}